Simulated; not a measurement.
{"formula": "CsNaNpCl6", "space_group": "P-31c", "property": "band gap", "method": {"name": "HSE06, without phonons or spin–orbit coupling", "program": "dft", "known_error": "We have no test on such magnets, and in our tests on four magnetic dioxides of actinides HSE06 missed the measured gap by 0.3 eV on average."}, "notes": ["Spin–orbit coupling, which is left out, splits a partly filled f shell, and may change this gap markedly.", "The remaining notes are on the crystal's structure and ground state.", "A partly filled 5f shell has several states in r²SCAN, and a calculation can end in one that is up to 0.1 eV per atom above the lowest, with another gap and another ranking of the magnetic orders.", "The ground state's moments on neptunium are the spins alone, without the orbital moments that spin–orbit coupling brings. The real moments on neptunium, and their order, may be quite different, or they may vanish.", "r²SCAN puts the filled 5f levels of neptunium too high and the empty ones too low, so the real gap may be much wider than r²SCAN's, as it was by 1.5 to 2 eV in our tests of three dioxides.", "r²SCAN+rVV10 can choose the wrong magnetic order, or give one to a crystal that really has none."], "caution": "Some of these results are doubtful; see the notes after them.", "structure": {"cell": {"a": 7.018, "c": 15.045}, "sites": [["Cs", "2b", 0, 0, 0], ["Na", "2c", "1/3", "2/3", 0.25], ["Np", "2d", "2/3", "1/3", 0.25], ["Cl", "12i", 0.0169, 0.3774, 0.6495]], "relaxed_in": "r²SCAN+rVV10", "starting_structure": "a calculated one from the Alexandria database"}, "values": {"band_gap_eV": 3.76, "gap_type": "direct", "valence_top_at": "Γ", "conduction_bottom_at": "Γ", "least_direct_gap_eV": 3.76, "band_gap_with_spin_orbit_eV": null}, "ground_state": {"method": "r²SCAN+rVV10", "program": "dft", "energy_above_hull_meV_per_atom": 41, "band_gap_eV": 1.9, "band_gap_with_spin_orbit_eV": 1.65, "magnetic_order": "ferromagnetic", "kind_of_order_is_decided_in_this_method": false}, "notes_on_the_results": {"notes": ["Both edges belong to the majority spin.", "HSE06's state is the lower of two that were found with the d or f orbitals filled differently, by 124 meV per atom.", "HSE06 with spin–orbit coupling isn't set up here for magnets. The change that the coupling makes in r²SCAN+rVV10 would leave a gap of 3.51 eV, but what it does to this partly filled shell there needn't hold in HSE06.", "The remaining notes are on the crystal's structure and ground state.", "The magnetic order is undecided, since the lowest states are too close to rank with confidence. The spins lie 7.0 Å or more apart and hardly couple, so they would be paramagnetic at all but the lowest temperatures."]}, "run_times": {"this_property": ["HSE06 single point with band energies (18 atoms, 12 k-points, bands at 3 k-points, spin-polarised): 5.3 min on 16 vCPUs (Intel Xeon).", "HSE06 single point with band energies (18 atoms, 12 k-points, bands at 3 k-points, spin-polarised): 1.9 min on 32 vCPUs (Intel Xeon).", "PBEsol+U single point, 7 runs (18 atoms, 4 k-points, spin-polarised): 18 s to 4.6 min each on 4 vCPUs (Intel Xeon), summing to 16 min.", "PBEsol+U search for the lowest filling of the orbitals (18 atoms, 4 k-points, spin-polarised, light settings): 8.3 min on 4 vCPUs (Intel Xeon).", "Together these used 4.0 vCPU-hours."]}}